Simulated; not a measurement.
{"formula": "K2Cd(SeO3)2", "space_group": "R-3m", "property": "point defect", "of": {"defect": "C on O's site"}, "method": {"name": "r²SCAN supercell at one k-point, searched from several starting structures in PBEsol, corrected for its size, and set against HSE06's band edges", "program": "VASP 6.6.1, with our DFT code for the band edges and the permittivity, and pydefect 0.10.1 for the correction", "known_error": "Twenty-four acceptors' levels were 0.26 eV from measured ones on average, and mostly too deep; formation energies were 0.5 eV off for Schottky and Frenkel pairs, nearly all in halides, and a like calculation of neutral oxygen vacancies was 0.8 eV off."}, "notes": ["Charges from +4 to −2 were calculated, in a supercell of 66 atoms whose images lie 10.7 Å apart. There, at one mean-value k-point, away from Γ, VASP relaxed 23 defect structures with PBEsol, and then, with r²SCAN, the best at each charge that the defect held. A relaxation stops, often at its first step in the second functional, once it is predicted to gain under 4 meV more in the first or 8 meV in the second, and that gain is counted. One that runs out of steps may have up to 50 meV left. The size correction (after Kumagai and Oba) uses a static permittivity of 5.0 to 10.4 by axis.", "Only the nearest neighbours are listed, so longer bonds may be left out.", "The remaining notes are on the crystal's structure and ground state.", "The gap in r²SCAN is typically 20 to 30% too narrow, by our tests."], "caution": "Some of these results are doubtful; see the notes after them.", "structure": {"cell": {"a": 5.699, "c": 18.914}, "sites": [["K", "6c", 0, 0, 0.196], ["Cd", "3a", 0, 0, 0], ["Se", "6c", 0, 0, 0.3762], ["O", "18h", 0.1561, 0.8439, 0.5861]], "relaxed_in": "r²SCAN", "starting_structure": "a measured one from the Crystallography Open Database"}, "values": {"stable_charges": null, "transition_levels": null, "formation_energy_with_fermi_level_at_valence_band_top_eV": null, "formation_energy_with_fermi_level_in_mid_gap_eV": null}, "ground_state": {"method": "r²SCAN", "program": "our DFT code", "energy_above_hull_meV_per_atom": 0, "magnetic_order": "none"}, "notes_on_the_results": {"notes": ["The band edges are HSE06's, by our DFT code, 5.5 eV apart. Aligned by the mean electrostatic potential, HSE06's valence-band top lies 0.63 eV below r²SCAN's, and its conduction-band bottom 0.37 eV above r²SCAN's, whose gap is 4.46 eV with the supercell's settings. Unless it is said below, a deep level stays put while those edges move, so its depth changes by that edge's shift.", "The defect's levels aren't settled, since at a charge of +4 the whole cell rearranged. Started from the same rearrangement, the perfect supercell gains nothing that matters in PBEsol, so the rearrangement is the defect's own, and reaches too far for this cell.", "The study goes on without counting those runs of the defect, so none of the numbers below is settled. As the Fermi level rises through the gap, the defect's charge goes from +1 to 0, then −2. (+1/0) lies 1.16 eV above the valence-band top and 4.31 eV below the conduction-band bottom. (0/−2) isn't settled: at a charge of −1, the search for a trapped hole found only one that has at most a quarter of its orbital on any one atom, and whose depth this method can't give. Such a carrier can still be a small polaron that one atom shares with its neighbours. By r²SCAN or r²SCAN+rVV10, with the self-interaction taken out, most that we examined had over two thirds of their orbital on seven atoms. Whatever that state's energy, the charges 0 and −2 cross 4.87 eV above the valence-band top and 0.60 eV below the conduction-band bottom. The charge of 0 may not be stable at all, since the state at a charge of −1 may lie lower.", "At a charge of −2, it has 2 O at 1.26 to 1.31 Å, where O had 1 Se at 1.70 Å (of which 1 Se is now 2.76 Å away), and lies 0.8 Å off the site, and one O atom has moved 2.9 Å off its site. At a charge of 0, it has 2 O at 1.27 Å, where O had 1 Se at 1.70 Å (of which 1 Se is now 1.90 Å away), and lies 1.2 Å off the site, and one O atom has moved 2.7 Å towards the defect's site. At a charge of +1, with one unpaired electron and 48% of the atoms' spin on one Se, it has 2 O at 1.26 Å, where O had 1 Se at 1.70 Å (of which 1 Se is now 1.92 Å away), and lies 1.2 Å off the site, and one O atom has moved 2.6 Å towards the defect's site.", "Formation energy, not settled: 1.88 eV with the Fermi level in mid-gap (0.73 eV at the valence-band top and 0.69 eV at the conduction-band bottom), under the conditions of growth that favour the defect most, with chemical potentials, counted from the elements at 0 K, of −1.74 eV for C and −1.42 eV for O, in equilibrium with elemental Se, solid CdSe from the Materials Project, solid K₂CO₃ from the Materials Project and solid K₂Cd(CO₃)₂ from Alexandria.", "At a charge of +1 the defect can capture an electron from the conduction-band bottom, which frees 4.31 eV. Its luminescence isn't settled, since its levels aren't, so these numbers are only for information. The atoms then move, by 4.0 amu^½ Å in mass-weighted distance, and give 0.80 eV to phonons, so the emission peaks at 3.52 eV. Of that relaxation, 0.36 eV is the correction for the cell's size, mostly for the ions' polarisation beyond it. The motion and its forces are only those within the cell. By the forces that set off that motion, the phonons' mean energy is 60 meV, and so the Huang–Rhys factor is 13. That makes the band 0.51 eV wide at half its height in the cold, and 0.57 eV at 300 K. The two states' parabolas cross 3.9 eV up, which is the classical barrier to capture without light. Any error in HSE06's gap passes into these energies.", "At a charge of +4 at least one starting structure didn't settle, or rearranged the whole cell, and is left out.", "These further numbers aren't settled. A state at a charge of −1 isn't counted, since a carrier might trap itself more deeply. Another state at a charge of +4 isn't counted, since the whole cell rearranged. If they are counted, then by r²SCAN's own states, at +4, +3, +2, +1, 0, −1 and −2, the metastable (−1/−2) lies 0.82 eV below the conduction-band bottom, and the uncounted state at a charge of +4 misses being stable by 0.42 eV. At a charge of −1 the search for a trapped hole found one that is bound by 4.28 eV, but only 21% of it lies on its leading atom."]}, "run_times": {"this_property": ["Our DFT code, r²SCAN single point (11 atoms, 4×4×4 k-mesh): 6 s on 4 vCPUs (Intel Xeon).", "Our DFT code, HSE06 single point with band energies (11 atoms, 36 k-points, bands at 3 k-points): 32 s on 16 vCPUs (Intel Xeon).", "Our DFT code, r²SCAN single point with band energies (11 atoms, 100 k-points, bands at 4 k-points): 9 s on 4 vCPUs (Intel Xeon).", "Our DFT code, r²SCAN DFPT Γ-point phonons, permittivity and Born charges with their ground state (11 atoms, 4×4×4 k-mesh, further k-points of its own for the field's response): 27 s on 16 vCPUs (Intel Xeon).", "pydefect, finite-size charge corrections, 32 runs: 2 to 7 s each on 4 vCPUs, summing to 83 s.", "Its runs, timed or not, include those on the perfect crystal, and any on an element, but not those behind its hull of competing phases."]}}